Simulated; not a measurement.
{"formula": "LaFe2Ga8", "space_group": "Pbam", "property": "magnetic ground state among collinear orders", "method": {"name": "r²SCAN", "program": "dft", "known_error": "On metals of V to Ni other than oxides and halides in our tests, it told rightly whether a magnet has a net moment or is an antiferromagnet in 82 of 96, made strong magnets' net moments 14% too large on average, and gave moments to 13 of 22 that have no magnetic order. Its competing phases and elements may have used any of our builds. Put on one zero, their energies agreed within 0.13 meV per atom in nine of ten, but about one magnetic run in fifty ended in another state."}, "notes": ["The moments are spins alone, and a site's is that within a sphere whose radius is about 0.4 of its atom's shortest bond.", "A label such as Fe1 counts that element's sites, in the structure's order.", "r²SCAN puts the magnetic metals Cr, Fe and Co too low in energy beside many of their compounds, so one that has been made can seem unstable, most of all where that element is among its competing phases.", "Plain r²SCAN's moments in the antiferromagnetic metals that we tested were about right where the measured ones are large, but 1 to 2 μB too high where those are about 2 μB or less. Plain r²SCAN also gives moments, small or large, to many metals that have no magnetic order."], "caution": "Some of these results are doubtful; see the notes after them.", "values": {"magnetic_order": "antiferromagnetic", "kind_of_order_is_decided_in_this_method": true, "net_moment_μB_per_formula_unit": 0.0, "site_moments_μB": {"La": [0.05, -0.05], "Fe1": [2.05, -2.05], "Fe2": [1.4, -1.4], "Ga4": [0.04, -0.04]}, "list_of_orders": [{"order": "the ground state's order (spins opposed in none of the Fe1–Fe1 pairs at 2.55 Å, all at 4.11 Å, none of the Fe2–Fe2 pairs at 4.65 Å, none of the Fe1–Fe2 pairs at 4.71 Å and none at 4.76 Å)", "energy_meV_per_magnetic_atom": -62}, {"order": "spins opposed in none of the Fe1–Fe1 pairs at 2.55 Å, all at 4.11 Å, none of the Fe2–Fe2 pairs at 4.65 Å, all of the Fe1–Fe2 pairs at 4.71 Å and none at 4.76 Å (0.4 to 1.9 μB on Fe)", "energy_meV_per_magnetic_atom": -14.9}, {"order": "spins opposed in none of the Fe1–Fe1 pairs at 2.55 Å, all at 4.11 Å, none of the Fe2–Fe2 pairs at 4.65 Å, none of the Fe1–Fe2 pairs at 4.71 Å and all at 4.76 Å (0.6 to 1.9 μB on Fe)", "energy_meV_per_magnetic_atom": -14.1}, {"order": "spins opposed in none of the Fe1–Fe1 pairs at 2.55 Å, none at 4.11 Å, none of the Fe2–Fe2 pairs at 4.65 Å, all of the Fe1–Fe2 pairs at 4.71 Å and all at 4.76 Å (0.7 to 1.9 μB on Fe)", "energy_meV_per_magnetic_atom": 0}, {"order": "spins opposed in all of the Fe1–Fe1 pairs at 2.55 Å, all at 4.11 Å, all of the Fe2–Fe2 pairs at 4.65 Å, none of the Fe1–Fe2 pairs at 4.71 Å and half at 4.76 Å (0.6 to 1.9 μB on Fe)", "energy_meV_per_magnetic_atom": 52}]}, "structure": {"cell": {"a": 12.462, "b": 14.273, "c": 4.115}, "sites": [["La", "4g", 0.1589, 0.1806, 0], ["Fe", "4g", 0.0311, 0.5863, 0], ["Fe", "4g", 0.1492, 0.9014, 0], ["Ga", "2a", 0, 0, 0], ["Ga", "2d", 0, 0.5, 0.5], ["Ga", "4g", 0.0942, 0.7437, 0], ["Ga", "4g", 0.1683, 0.4529, 0], ["Ga", "4h", 0.0241, 0.867, 0.5], ["Ga", "4h", 0.0506, 0.3196, 0.5], ["Ga", "4h", 0.1619, 0.6203, 0.5], ["Ga", "4h", 0.1692, 0.0074, 0.5], ["Ga", "4h", 0.2353, 0.8262, 0.5]], "relaxed_in": "r²SCAN", "starting_structure": "a calculated one from the Materials Project"}, "ground_state": {"method": "r²SCAN", "program": "dft", "energy_above_hull_meV_per_atom": 14}, "notes_on_the_results": {"notes": ["By their coarse meshes of k-points, the list's energies can be several meV off.", "Spins are parallel out to 2.58 Å, and opposed in all of the Fe1–Fe1 pairs at 4.11 Å and in all of the Fe2–Fe2 pairs at 4.11 Å. The spins form alternating (001) layers, 4.1 Å apart.", "This is the lowest state found from 50 collinear starts. The list's distances and energies, per Fe, are from rougher runs with fewer k-points, on the structure relaxed from parallel spins. With the two compared states relaxed and with the full k-points, this state lies 65 meV per Fe below the state that parallel spins led to. Some spins of a parallel start turned over by themselves, so there is no relaxed parallel state to compare with. The list leaves out further states, from −8.8 up."]}}